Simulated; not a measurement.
{"material": "amorphous Ta₆₂Hf₁₇Ge₁₁Si₁₀ oxide", "family": "optical oxide films and glasses", "design": {"base": "Ta", "second": "Hf", "second_percent": 17, "third": "Ge", "third_percent": 11, "fourth": "Si", "fourth_percent": 10}, "nominal_atomic_percent": {"Ge": 3.32, "Hf": 5.14, "O": 69.79, "Si": 3.02, "Ta": 18.73}, "method": "One cell of this glass, which learned potentials quenched from the melt and DFT then relaxed. One cell's values scatter about the glass's. Springs kept the hot anions from pairing. So fast a quench leaves more disorder than a real glass has, and the composition may really crystallise or unmix. VASP then calculated the cells in r²SCAN+rVV10 at one k-point, without spin. A cell counts as relaxed if no force is over 0.15 eV/Å. A learned potential proposes how the ions follow a strain or a field, and directions in which it slides are pinned. That can leave one cell's modulus a fifth too high. The moduli are Voigt's averages, an upper bound. Neighbours are counted within 1.32 times the cation's usual distance to its three nearest anions, and their means are over the cations. The mean bond length averages each kind of bond's median. The formation energy is from the elements' crystals and molecules, whose runs had their own cutoff and k-meshes, with no correction. The electrons' responses are plain r²SCAN's. The spectrum is of independent electrons on a finer mesh, with the empty bands raised by HSE06's shift. Tauc's line is fitted where α is 30,000 to 200,000 per cm, and no gap is given where it ends well below the cells' lowest transitions. The index is at 633 nm, from ε∞ in a finite field, with that spectrum's dispersion.", "check_against_measurements": {"summary": "Against measurements on dense films and bulk glasses of oxides and oxynitrides, this method's mean error, and its root-mean-square error in a change, were: density 1% low and 5% (45 cases); Young's modulus 18% low and 21% (29 cases); index 1% high and 3% (34 cases); dielectric constant κ 3% low and 37% (76 cases); Tauc gap 13% low and 23% (31 cases, and 1 with no value). Over amorphous materials of all sorts, they were 1% high and 2% for 50 bond lengths, and 1% high and 13% for 53 coordination numbers. No formation energy or thermal conductivity was compared.", "properties": {"density": {"bar": "met", "least_change_taken_as_resolved": "12%"}, "Young's modulus": {"bar": "missed, with an error in a change of 21% (23% among films), against a bar of 11% and 64% for predicting no change", "least_change_taken_as_resolved": "26%"}, "refractive index": {"bar": "missed, with an error in a change of 4.1% among films, against a bar of 3.5% and 19% for predicting no change", "least_change_taken_as_resolved": "7%"}, "dielectric constant κ": {"bar": "missed, with an error in a change of 37% (45% among films), against a bar of 15% and 90% for predicting no change", "least_change_taken_as_resolved": "57%"}, "Tauc gap": {"bar": "missed, with an error in a change of 23%, against a bar of 9% and 39% for predicting no change", "least_change_taken_as_resolved": "26%"}, "mean bond length": {"bar": "missed, with an error in a change of 2.7% among films, against a bar of 2% and 22% for predicting no change", "least_change_taken_as_resolved": "4%"}, "mean coordination number": {"bar": "missed, with an error in a change of 13% (15% among films), against a bar of 10% and 69% for predicting no change", "least_change_taken_as_resolved": "17%"}}}, "atoms_in_the_cell": {"Ge": 3, "Hf": 5, "O": 67, "Si": 3, "Ta": 18}, "density_g_per_cm3": 6.466, "youngs_modulus_gpa": 76.631, "mean_coordination": 5.241, "mean_bond_length_angstrom": 1.927, "formation_energy_ev_per_atom": -2.972, "bulk_modulus_gpa": 58.563, "shear_modulus_gpa": 29.889, "failures": [], "structure_from_the_learned_potential": {"cubic_cell_side_angstrom": 11.299, "positions_angstrom": {"Ge": [[4.904, 2.168, 9.009], [3.948, 7.381, 4.079], [8.951, 2.064, 6.621]], "Hf": [[8.007, 6.335, 7.59], [2.658, 6.516, 8.533], [4.263, 9.937, 1.746], [11.042, 7.95, 11.148], [11.118, 6.169, 2.679]], "O": [[2.419, 9.957, 2.874], [6.407, 2.438, 1.339], [7.832, 4.63, 0.734], [2.771, 10.473, 0.454], [6.913, 4.253, 3.21], [2.414, 8.046, 4.639], [7.733, 6.719, 4.546], [5.888, 10.804, 0.779], [1.971, 4.855, 9.56], [0.193, 0.487, 1.471], [9.682, 7.433, 7.055], [9.286, 5.15, 6.359], [8.195, 5.605, 9.386], [10.671, 1.891, 6.765], [4.335, 5.989, 9.753], [4.927, 3.334, 5.287], [1.745, 10.94, 5.678], [7.92, 11.11, 10.17], [0.845, 8.008, 1.636], [3.793, 0.999, 5.345], [6.585, 1.174, 4.124], [8.288, 3.029, 5.375], [8.653, 0.93, 1.076], [8.328, 1.773, 8.242], [0.323, 6.136, 4.798], [4.442, 0.309, 2.778], [6.558, 10.363, 7.743], [4.981, 7.511, 5.485], [5.224, 4.877, 1.21], [0.562, 4.158, 7.034], [4.63, 1.005, 7.8], [2.025, 3.491, 0.79], [1.954, 1.859, 7.31], [8.114, 7.288, 1.778], [11.291, 9.033, 5.921], [10.322, 6.175, 0.759], [6.186, 1.769, 10.053], [8.357, 0.416, 6.239], [6.758, 5.215, 6.364], [1.522, 7.59, 10.067], [6.556, 6.97, 11.15], [9.601, 4.968, 3.444], [1.323, 4.909, 2.788], [3.811, 3.008, 2.894], [3.085, 6.098, 1.006], [3.526, 5.572, 6.943], [6.313, 9.867, 4.988], [4.688, 8.242, 2.74], [11.297, 10.145, 3.327], [9.352, 0.656, 3.777], [9.265, 7.789, 10.329], [8.776, 9.299, 5.293], [3.808, 5.695, 3.686], [3.5, 8.31, 8.675], [10.181, 7.776, 3.486], [9.499, 9.927, 7.819], [0.405, 2.574, 9.232], [4.093, 8.483, 11.275], [10.203, 9.56, 1.091], [6.697, 7.777, 7.536], [5.28, 3.671, 8.231], [2.472, 10.71, 8.76], [0.751, 9.741, 10.77], [0.97, 6.847, 7.537], [8.095, 9.969, 2.873], [3.454, 2.316, 9.962], [4.013, 9.889, 6.683]], "Si": [[9.804, 8.978, 6.514], [0.565, 2.628, 7.578], [6.595, 4.045, 1.598]], "Ta": [[7.791, 11.107, 4.508], [1.879, 3.234, 10.297], [6.928, 0.895, 0.256], [11.137, 5.838, 6.478], [2.595, 9.272, 10.044], [5.632, 9.009, 6.494], [8.159, 4.794, 4.55], [8.1, 11.115, 8.342], [1.049, 10.024, 1.473], [1.265, 9.557, 4.603], [8.335, 6.336, 11.2], [3.028, 0.235, 7.063], [5.025, 4.54, 6.607], [9.807, 11.161, 2.081], [8.41, 8.069, 3.385], [3.054, 4.641, 2.231], [4.712, 1.706, 3.962], [4.699, 6.616, 0.083]]}}, "structure_relaxed_by_dft": {"cubic_cell_side_angstrom": 11.236, "positions_angstrom": {"Ge": [[4.995, 2.572, 8.698], [3.964, 7.24, 4.07], [8.921, 2.084, 6.554]], "Hf": [[7.928, 6.127, 7.53], [2.555, 6.46, 8.564], [4.264, 9.846, 1.758], [10.926, 7.965, 11.09], [11.098, 6.147, 2.665]], "O": [[2.451, 9.88, 2.876], [6.283, 2.386, 1.432], [7.76, 4.538, 0.752], [2.778, 10.457, 0.49], [6.824, 4.232, 3.229], [2.447, 7.939, 4.597], [7.756, 6.699, 4.516], [5.716, 10.813, 0.593], [1.533, 5.012, 9.651], [0.155, 0.545, 1.436], [9.558, 7.309, 7.001], [9.277, 4.999, 6.342], [8.213, 5.448, 9.341], [10.628, 1.855, 6.728], [4.058, 5.821, 9.916], [4.808, 3.268, 5.261], [1.779, 10.774, 5.735], [7.782, 11.145, 10.033], [0.836, 8.004, 1.63], [3.826, 0.851, 5.312], [6.587, 1.138, 4.282], [8.31, 2.957, 5.222], [8.502, 0.94, 1.013], [8.208, 1.808, 8.145], [0.329, 6.152, 4.767], [4.572, 0.229, 2.796], [6.575, 10.233, 7.605], [4.953, 7.201, 5.566], [5.134, 4.81, 1.275], [0.614, 4.121, 6.999], [4.669, 1.133, 7.782], [2.204, 3.486, 0.793], [1.982, 1.803, 7.175], [8.014, 7.224, 1.721], [11.225, 8.893, 5.868], [10.259, 6.154, 0.752], [6.066, 2.081, 9.984], [8.429, 0.384, 6.207], [6.767, 5.153, 6.117], [1.465, 7.621, 10.035], [6.464, 6.814, 11.038], [9.575, 4.963, 3.371], [1.321, 4.796, 2.868], [3.775, 2.896, 2.918], [3.107, 6.216, 1.38], [3.32, 5.451, 6.989], [6.277, 9.63, 4.899], [4.748, 8.101, 2.755], [0.03, 10.137, 3.311], [9.265, 0.651, 3.739], [9.153, 7.735, 10.267], [8.731, 9.223, 5.274], [3.917, 5.468, 3.978], [3.496, 8.21, 8.687], [10.13, 7.763, 3.404], [9.492, 9.823, 7.803], [0.477, 2.482, 9.156], [4.076, 8.434, 0.029], [10.101, 9.53, 1.079], [6.645, 7.603, 7.55], [5.386, 3.997, 7.824], [2.544, 10.684, 8.768], [0.747, 9.758, 10.748], [0.889, 6.865, 7.536], [8.021, 9.93, 2.817], [3.46, 2.844, 9.54], [4.054, 9.766, 6.694]], "Si": [[9.751, 8.858, 6.496], [0.613, 2.575, 7.506], [6.521, 3.988, 1.628]], "Ta": [[7.776, 10.962, 4.518], [1.841, 3.345, 10.215], [6.763, 0.989, 0.139], [11.089, 5.793, 6.449], [2.597, 9.25, 10.027], [5.643, 8.859, 6.481], [8.131, 4.749, 4.505], [8.087, 11.052, 8.227], [1.045, 10.016, 1.494], [1.282, 9.463, 4.593], [8.281, 6.236, 11.121], [3.121, 0.244, 7.06], [4.853, 4.869, 6.093], [9.692, 11.161, 2.016], [8.349, 8.025, 3.316], [3.036, 4.52, 2.277], [4.751, 1.652, 3.99], [4.627, 6.559, 0.209]]}}, "run_times": ["melt and quench on the learned potential PET-MAD-S 1.6 (with VASP's single points, to correct its pressure), 6 runs (96 to 103 atoms): 6,289 to 12,061 s each on 4 vCPUs (AMD EPYC).", "r²SCAN+rVV10 relaxation in VASP, 6 runs (96 to 103 atoms): 684 to 3,056 s each on 16 vCPUs (AMD EPYC, Intel Xeon).", "r²SCAN response to a field in VASP, 4 runs (96 to 103 atoms): 1,640 to 2,334 s each on 16 vCPUs (AMD EPYC, Intel Xeon).", "r²SCAN+rVV10 force constants in VASP, 4 runs (96 to 103 atoms): 825 to 1,413 s each on 16 vCPUs (AMD EPYC, Intel Xeon).", "r²SCAN+rVV10 elastic constants in VASP, 6 runs (96 to 103 atoms): 1,591 to 3,097 s each on 16 vCPUs (AMD EPYC).", "HSE06 levels in VASP, 4 runs (96 to 103 atoms): 221 to 308 s each on 16 vCPUs (AMD EPYC, Intel Xeon).", "r²SCAN optical spectrum in VASP, 4 runs (96 to 103 atoms): 486 to 1,142 s each on 16 vCPUs (AMD EPYC, Intel Xeon).", "r²SCAN response to a field in VASP (again, by damped steps, as the Born charges had missed their sum rule), 2 runs (96 to 99 atoms): 2,353 to 2,363 s each on 16 vCPUs (AMD EPYC, Intel Xeon)."]}